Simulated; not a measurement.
{"formula": "AcBeGeH", "space_group": "P3m1", "property": "relaxed structure and formation energy", "method": {"name": "r²SCAN", "program": "dft", "known_error": "On compounds other than oxides and halides in our tests, it missed measured formation enthalpies by 0.06 eV per atom and volumes by 1.6% on average."}, "notes": ["A learned potential took the relaxation's first steps, and DFT finished it. No distortion of lower symmetry was looked for, except any that an order of spins or orbitals brings, so the crystal may be unstable against one.", "The values with spin–orbit coupling rest on a further run, with no atom moved. All the others leave it out.", "The hull is built from a list of measured and predicted phases of these elements, in the same method. Most of those were relaxed by a learned potential and then loosely by DFT, which in a few left the potential's cell as it was.", "The formation energy leaves out zero-point energy, which matters with so much hydrogen.", "The formation energy is relative to fcc Ac, hcp Be, diamond Ge and H₂ molecules.", "Our list of phases has no other structure of this formula, so none was compared.", "Actinium has no stable isotope, so this crystal is radioactive.", "With spin–orbit coupling a gap in r²SCAN is usually too narrow, so it needn't be nearer the real one than the gap without."], "values": {"formation_energy_eV_per_atom": -0.681, "energy_above_hull_meV_per_atom": 0, "cohesive_energy_eV_per_atom": 4.07, "band_gap_eV": 0.84, "gap_is_direct": false, "least_direct_gap_eV": 1.46, "density_g_per_cm3": 7.34, "volume_Å3_per_atom": 17.51, "magnetic_order": "none", "formation_energy_with_spin_orbit_eV_per_atom": -0.68, "band_gap_with_spin_orbit_eV": 0.74, "least_direct_gap_with_spin_orbit_eV": 1.33, "dimensions_of_bonding": 3, "is_polar": true, "nearest_neighbours_Å": {"Be–H": 1.5, "Be–Ge": 2.44, "Ac–H": 2.49}, "neighbours": {"Ac": "3 H at 2.49 Å, 3 Be at 3.19 Å and 6 Ge (3 at 3.26 and 3 at 3.42 Å)", "Be": "1 H at 1.50 Å, 3 Ge at 2.44 Å and 3 Ac at 3.19 Å", "Ge": "3 Be at 2.44 Å and 6 Ac (3 at 3.26 and 3 at 3.42 Å)", "H": "1 Be at 1.50 Å and 3 Ac at 2.49 Å [HBeAc₃ tetrahedron, angles 104 to 115°]"}, "lowest_mixture_of_other_formulas": [{"formula": "AcGeH", "space_group": "Cmcm", "share_of_atoms": 0.75, "formation_energy_eV_per_atom": -0.83, "structure_is_from": "Alexandria"}, {"formula": "Be", "share_of_atoms": 0.25}], "energy_above_that_mixture_meV_per_atom": -58}, "structure": {"cell": {"a": 4.192, "c": 4.604}, "sites": [["Ac", "1a", 0, 0, 0], ["Be", "1b", "1/3", "2/3", 0.4524], ["Ge", "1c", "2/3", "1/3", 0.524], ["H", "1b", "1/3", "2/3", 0.1268]], "relaxed_in": "r²SCAN", "before_relaxation": {"source": "a calculated one from the Alexandria database", "space_group": "P3m1", "cell": {"a": 4.191, "c": 4.572}, "sites": [["Ac", "1a", 0, 0, 0], ["Be", "1b", "1/3", "2/3", 0.456], ["Ge", "1c", "2/3", "1/3", 0.5228], ["H", "1b", "1/3", "2/3", 0.1261]]}}, "notes_on_the_results": {"notes": ["Through its 3 H, Ac shares corners with 6 Ac (Ac–H–Ac 115°). That count leaves out Be and Ge.", "The relaxed crystal is itself among the listed phases, one from Alexandria.", "No moments survive from a start with parallel spins.", "The band gap is indirect, from A to a point near k = (0.46, 0.08, 0). The least direct gap lies at a point near k = (0.26, 0.08, 0.13). Here k is in the reciprocal axes of the conventional cell.", "At its size, the gap in r²SCAN is typically 20 to 40% too narrow, by our tests, and can be under half the real one."]}, "run_times": {"relaxation_and_ground_state": ["The learned potential PET-MAD, first guess at the structure, which DFT may not use (4 atoms): 16 s on 4 vCPUs (Intel Xeon).", "r²SCAN single point, 4 runs (4 atoms): from 3 s (180 k-points) to 10 s (144 k-points, spin-polarised) on 4 vCPUs (AMD EPYC), summing to 26 s.", "r²SCAN relaxation (4 atoms, 336 k-points, 6 steps): 31 s on 4 vCPUs (AMD EPYC).", "r²SCAN single point with band energies, 4 runs (4 atoms, 448 k-points): from 6 s (bands at 33 k-points) to 14 s (bands at 196 k-points) on 4 vCPUs (AMD EPYC), summing to 36 s.", "r²SCAN+SOC single point with band energies, 2 runs (4 atoms, 180 k-points): 20 s (bands at 12 k-points) and 40 s (with a search for the band edges over many further k-points) on 4 vCPUs (AMD EPYC).", "Together these used 11 vCPU-minutes."]}}